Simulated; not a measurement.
{"formula": "MnFe3", "space_group": "P6_3/mmc", "property": "magnetic ground state among collinear orders", "method": {"name": "r²SCAN", "program": "dft", "known_error": "On metals of V to Ni other than oxides and halides in our tests, it told rightly whether a magnet has a net moment or is an antiferromagnet in 82 of 96, made strong magnets' net moments 14% too large on average, and gave moments to 13 of 22 that have no magnetic order. Its competing phases and elements may have used one too. Put on one zero, their energies agreed within 0.13 meV per atom in nine of ten, but about one magnetic run in fifty ended in another state."}, "notes": ["The moments are spins alone, and a site's is that within a sphere whose radius is about 0.4 of its atom's shortest bond.", "Moments that are too large can reverse the polarisation's sign, as they do in iron.", "r²SCAN puts the magnetic metals Cr, Fe and Co too low in energy beside many of their compounds, so one that has been made can seem unstable, most of all where that element is among its competing phases.", "In our tests r²SCAN made most magnetic metals' net moments too large, a few by over half. A weak moment can be several times too large, and even a large one may not be real."], "caution": "Some of these results are doubtful; see the notes after them.", "values": {"magnetic_order": "ferrimagnetic", "kind_of_order_is_decided_in_this_method": true, "net_moment_μB_per_formula_unit": 3.01, "magnetisation_T": 0.73, "site_moments_μB": {"Mn": -3.83, "Fe": 2.4}, "spin_polarisation_at_fermi_level_percent": -61, "list_of_orders": [{"order": "the ground state's order (spins opposed in none of the Fe–Fe pairs at 2.46 Å, none at 2.52 Å and all of the Fe–Mn pairs at 2.59 Å)", "energy_meV_per_magnetic_atom": -41}, {"order": "parallel spins (2.9 μB on Fe)", "energy_meV_per_magnetic_atom": 0}, {"order": "spins opposed in none of the Fe–Fe pairs at 2.46 Å, none at 2.52 Å and half of the Fe–Mn pairs at 2.59 Å", "energy_meV_per_magnetic_atom": 11.3}]}, "structure": {"cell": {"a": 5.168, "c": 4.175}, "sites": [["Mn", "2c", "1/3", "2/3", 0.25], ["Fe", "6h", 0.8414, 0.6828, 0.25]], "relaxed_in": "r²SCAN", "starting_structure": "a calculated one from the Open Quantum Materials Database"}, "ground_state": {"method": "r²SCAN", "program": "dft", "energy_above_hull_meV_per_atom": 164}, "notes_on_the_results": {"notes": ["By their coarse meshes of k-points, the list's energies can be several meV off.", "The polarisation is averaged over about 0.1 eV, and is negative since it favours the minority spin.", "Another structure of this formula, one from the Materials Project in space group P4/mmm, lies 85 meV per atom below the crystal.", "Spins are parallel out to 2.52 Å, and opposed in all of the Fe–Mn pairs at 2.59 Å and in all at 2.61 Å.", "This is the lowest state found from 19 collinear starts. The list's distances and energies, per Mn or Fe atom, are from rougher runs with fewer k-points, on one structure close to the final one. With the two compared states relaxed and with the full k-points, this state lies 5.1 meV per Mn or Fe atom below parallel spins. The list leaves out further states, from +187 up."]}}